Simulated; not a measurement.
{"formula": "MnRh5In4", "space_group": "P4/mmm", "property": "Bader charges", "method": {"name": "r²SCAN, with Bader's analysis of the density", "program": "our DFT code", "known_error": "In our tests on over 100 crystals, our DFT code's and VASP's mean charges of an element differed by 0.01 e in the median, and by about 0.3 e at most, in perchlorates, where our DFT code's match a calculation with all the electrons."}, "notes": ["Sites are numbered by element in the order of the structure's list, and are given only where an element's atoms differ by 0.05 e or more.", "A Bader charge is not an oxidation state: in a salt it's usually smaller, and in an alloy it also counts how the atoms share the space.", "Our own script averages the atoms' charges, and gives any maximum of the density on a bond between two like atoms of a non-metal or metalloid to those atoms.", "Electrons between the atoms, as in an electride, count as an atom's unless the density has a maximum there.", "The remaining notes are on the crystal's structure and ground state.", "r²SCAN can give a metal moments that are too large, or that the real one lacks, and can choose the wrong order."], "structure": {"cell": {"a": 3.179, "c": 15.816}, "sites": [["Mn", "1a", 0, 0, 0], ["Rh", "1d", 0.5, 0.5, 0.5], ["Rh", "2h", 0.5, 0.5, 0.0937], ["Rh", "2h", 0.5, 0.5, 0.2967], ["In", "2g", 0, 0, 0.192], ["In", "2g", 0, 0, 0.3976]], "relaxed_in": "r²SCAN", "starting_structure": "a calculated one from the Alexandria database"}, "values": {"mean_charges_e": {"Mn": 0.84, "Rh": -0.72, "In": 0.68}, "charges_of_unlike_sites_e": {"Rh1": -0.69, "Rh2": -0.76, "Rh3": -0.69}, "mean_basin_volumes_Å3": {"Mn": 11.0, "Rh": 18.0, "In": 14.7}}, "ground_state": {"method": "r²SCAN", "program": "our DFT code", "energy_above_hull_meV_per_atom": 17, "magnetic_order": "ferromagnetic"}, "run_times": {"this_property": ["Our DFT code, r²SCAN single point with Bader charges (10 atoms, 576 k-points, spin-polarised): 25 s on 16 vCPUs (AMD EPYC)."]}}